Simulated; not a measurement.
{"formula": "CsBe2(BO3)F2", "space_group": "R32", "property": "piezoelectric response", "method": {"name": "r²SCAN, from the Berry phases and stresses of strained cells, the Born charges and the vibrations at Γ, at 0 K", "program": "dft", "known_error": "In our tests of r²SCAN on three crystals like wurtzite, d₃₃ was 2 to 20% from the measured one, and a soft crystal's coefficients, or those whose electrons' and atoms' parts largely cancel, can be much further off."}, "notes": ["The coefficients are the independent ones of one domain, in Voigt's notation, with x along a and y in the plane of a and b. e is for a held strain, and d for a free crystal. Both change sign in the inverted crystal.", "The remaining notes are on the crystal's structure and ground state.", "The gap in r²SCAN is typically 20 to 30% too narrow, by our tests."], "caution": "Some of these results are doubtful; see the notes after them.", "structure": {"cell": {"a": 4.459, "c": 21.36}, "sites": [["Cs", "3a", 0, 0, 0], ["Be", "6c", 0, 0, 0.1925], ["B", "3b", 0, 0, 0.5], ["O", "9e", 0.3079, 0, 0.5], ["F", "6c", 0, 0, 0.2642]], "relaxed_in": "r²SCAN", "starting_structure": "a measured one from the Crystallography Open Database"}, "values": {"largest_longitudinal_e_C_per_m2": 0.01, "largest_longitudinal_d_pC_per_N": 0.1, "largest_shear_d_pC_per_N": 1.0, "size_of_hydrostatic_d_pC_per_N": 0.0, "largest_longitudinal_g_mV_m_per_N": 2.5, "largest_thickness_coupling_k2_percent": 0.0, "largest_shear_thickness_coupling_k2_percent": 0.0, "largest_clamped_film_e31f_C_per_m2": 0.02, "largest_harvesting_figure_GPa": 0.01, "e_C_per_m2": {"e11": 0.01, "e14": -0.02}, "d_pC_per_N": {"d11": 0.1, "d14": -0.9}, "elastic_constants_GPa": {"C11": 206, "C12": 59.0, "C13": 26.9, "C33": 44.8, "C44": 21.1, "C14": 10.4}}, "ground_state": {"method": "r²SCAN", "program": "dft", "energy_above_hull_meV_per_atom": 0, "magnetic_order": "none"}, "notes_on_the_results": {"notes": ["The longitudinal e is largest in size along a, at +0.01 C/m². Of that, −0.22 comes from the electrons with the atoms held, and +0.23 from the atoms' shifts, to which the vibration at 1297 cm⁻¹ (74% B and 25% O, by kinetic energy) gives +0.18.", "A plate's most nearly longitudinal thickness vibration has a coupling k² of under 0.1%, however the plate is cut. A shear thickness vibration's k² is under 0.1% in any cut.", "In a film that its substrate holds in the plane, the transverse coefficient e₃₁,f, which is the charge on its faces for a stretch in the plane, is up to 0.02 C/m² in size, with the film's normal along a. The harvesting figure e₃₁,f²/ε is under 0.1 GPa.", "In size, the largest longitudinal d is 0.1 pC/N, along a. The largest voltage coefficient g of a plate with electrodes on its faces, which is d over the free crystal's permittivity, both along its normal, is 2.5 mV m/N, along a. The largest shear coefficient of any cut is 1.0 pC/N in size, with the field along (x, y, z) = (0.00, 0.99, 0.11), and the shear in the plane normal to the field. The crystal isn't polar, so an equal pressure on all sides gives no polarisation.", "No total e here reaches 0.1 C/m², and two programs' values can differ by 0.02 C/m², so e and the figures that follow from it are rough."]}, "run_times": {"this_property": ["r²SCAN DFPT Γ-point phonons, permittivity and Born charges with their ground state (9 atoms, 108 k-points, further k-points of its own for the field's response): 13 s on 16 vCPUs (AMD EPYC).", "r²SCAN single point with Berry-phase polarisation, 5 runs (9 atoms, 6×6×6 k-mesh): 8 to 13 s each on 4 vCPUs (AMD EPYC), summing to 58 s.", "Together these used 7.3 vCPU-minutes."]}}